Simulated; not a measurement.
{"formula": "Zr2AlSb3", "space_group": "P-4m2", "property": "electric field gradients and quadrupole couplings", "method": {"name": "r²SCAN", "program": "dft", "known_error": "In our tests on 74 crystals, 83 quadrupole couplings of various elements lay typically 10% from the measured ones, and within 25% four times in five, though small ones can be far off."}, "notes": ["The gradients are for atoms at rest. Vzz is the tensor's principal value of largest size. A coupling is the size of eQVzz/h, for the isotope's tabulated quadrupole moment Q (Stone, IAEA, INDC(NDS)-0833, 2021). A site's number counts its element's sites in the structure's order.", "Spin–orbit coupling is left out, which can move the gradients at and beside Sb. In our tests it moved some heavy elements' by next to nothing, and Bi's in Bi₂Se₃ by over half."], "caution": "Some of these results are doubtful; see the notes after them.", "values": {"sites": {"Zr": {"Vzz_1e21_V_per_m2": -1.61, "asymmetry": 0.98, "isotope": "91Zr", "quadrupole_coupling_size_MHz": 6.84, "highest_NQR_line_MHz": 1.82}, "Al": {"Vzz_1e21_V_per_m2": -3.57, "asymmetry": 0.0, "isotope": "27Al", "quadrupole_coupling_size_MHz": 12.6, "highest_NQR_line_MHz": 3.79}, "Sb1": {"Vzz_1e21_V_per_m2": -14.8, "asymmetry": 0.0, "Vzz_axis": "along c", "isotope": "121Sb", "quadrupole_coupling_size_MHz": 195, "highest_NQR_line_MHz": 58.4}, "Sb2": {"Vzz_1e21_V_per_m2": 7.71, "asymmetry": 0.48, "Vzz_axis": "along c (towards a neighbouring Zr)", "isotope": "121Sb", "quadrupole_coupling_size_MHz": 101, "highest_NQR_line_MHz": 29.2}}}, "structure": {"cell": {"a": 3.939, "c": 8.789}, "sites": [["Zr", "2g", 0, 0.5, 0.2627], ["Al", "1a", 0, 0, 0], ["Sb", "1b", 0.5, 0.5, 0], ["Sb", "2g", 0, 0.5, 0.6173]], "relaxed_in": "r²SCAN", "starting_structure": "a calculated one, made by putting other elements into a structure from the Materials Project or the Crystallography Open Database and relaxing it with the learned potential PET-OMat"}, "ground_state": {"method": "r²SCAN", "program": "dft", "energy_above_hull_meV_per_atom": 0, "magnetic_order": "none"}, "notes_on_the_results": {"notes": ["By Löwdin's projections, Sb1's p orbital along the axis of Vzz holds 1.30 electrons, and the two across it 1.10 each on average; Sb2's p orbital along the axis of Vzz holds 1.14 electrons, and the two across it 1.19 each on average. These counts move charge from anions to cations, so they compare only between sites with like neighbours, and to about 0.03 electron. In our tests such counts followed large changes of a gradient, but not always those of about 10%.", "At Zr and Al, a coarser mesh of k-points may change the gradient by up to a quarter, or by 0.04 × 10²¹ V/m² where it is small.", "Where the asymmetry is near 1, Vzz's sign and axis say little."]}, "run_times": {"this_property": ["r²SCAN single point with electric field gradients (6 atoms, 2,890 k-points): 15 s on 16 vCPUs (AMD EPYC).", "r²SCAN single point with electric field gradients (6 atoms, 1,280 k-points): 22 s on 4 vCPUs (AMD EPYC).", "r²SCAN single point (6 atoms, 648 k-points): 22 s on 4 vCPUs (AMD EPYC).", "Together these used 6.9 vCPU-minutes."]}}